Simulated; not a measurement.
{"formula": "Ga2GeO5", "space_group": "Cmcm", "property": "point defect", "of": {"defect": "O vacancy", "site": ["O", "8f", 0, 0.3112, 0.589]}, "method": {"name": "DD-RSH-CAM supercell at one k-point, with the atoms held where r²SCAN left them after a search in PBEsol, and corrected for its size", "program": "VASP 6.6.1, with our DFT code for the band gap and the permittivities, and pydefect 0.10.1 for the correction", "known_error": "Seven anion vacancies' levels were 0.2 eV from measured ones on average."}, "notes": ["Charges from +2 to 0 were calculated, in a supercell of 80 atoms whose images lie 9.6 Å apart. There, at one mean-value k-point, away from Γ, VASP relaxed nine defect structures with PBEsol, and then, with r²SCAN, the best at each charge that the defect held. A relaxation stops, often at its first step in the second functional, once it is predicted to gain under 4 meV more in the first or 8 meV in the second, and that gain is counted. One that runs out of steps may have up to 50 meV left. The size correction (after Kumagai and Oba) uses a static permittivity of 10 to 36 by axis. Of three sites it is on the one that is lowest at a charge of +2, by 0.21 and 0.36 eV in PBEsol. Its other charges were started only there, and on another site its levels may differ.", "In our tests on nine oxides of Zn, Cd or main-group metals, DD-RSH-CAM's gap was always wider than the measured one, by 0.7 eV on average. So this gap may be too wide, and levels may lie nearer one edge or both than is given.", "The remaining notes are on the crystal's structure and ground state.", "The gap in r²SCAN is typically 20 to 30% too narrow, by our tests."], "caution": "Some of these results are doubtful; see the notes after them.", "structure": {"cell": {"a": 3.65, "b": 9.767, "c": 9.594}, "sites": [["Ga", "8f", 0, 0.133, 0.0678], ["Ge", "4c", 0, 0.8149, 0.25], ["O", "4c", 0, 0.2566, 0.25], ["O", "8f", 0, 0.0549, 0.6157], ["O", "8f", 0, 0.3112, 0.589]], "relaxed_in": "r²SCAN", "starting_structure": "a calculated one from the Alexandria database"}, "values": {"host_band_gap_eV": 6.11, "stable_charges": null, "transition_levels": [{"charges": "+2/0", "above_valence_band_eV": null, "below_conduction_band_eV": null}]}, "ground_state": {"method": "r²SCAN", "program": "our DFT code", "energy_above_hull_meV_per_atom": 56, "magnetic_order": "none"}, "notes_on_the_results": {"notes": ["VASP then ran DD-RSH-CAM on two of the defect's structures and on the perfect cell, with the atoms held. Those are the states that were stable in r²SCAN or might become so, and the hybrid hasn't tested any other charge. The valence-band top is the perfect cell's highest level, moved by r²SCAN's step from its k-point to the true top, and the gap of 6.1 eV is DD-RSH-CAM's by our DFT code. DD-RSH-CAM's share of exact exchange falls from 100% at short range to 27% at long range, which is the inverse of the crystal's electronic permittivity, and is half way between at 0.3 Å.", "As the Fermi level rises through the gap, the defect's charge seems to go from +2 to 0. (+2/0) isn't settled: at a charge of +1, the search for a trapped electron found only one that has at most a quarter of its orbital on any one atom, and whose depth this method can't give. Such a carrier can still be a small polaron that one atom shares with its neighbours. By r²SCAN or r²SCAN+rVV10, with the self-interaction taken out, most that we examined had over two thirds of their orbital on seven atoms. Whatever that state's energy, the charges +2 and 0 cross 5.05 eV above the valence-band top and 1.06 eV below the conduction-band bottom. The charge of 0 may not be stable at all, since the state at a charge of +1 may lie lower. No negative state was found to be stable in the gap.", "Counting from the valence-band top, the study from r²SCAN's energies, in HSE06's gap of 4.5 eV, has (+2/0) unsettled at 3.69 eV. Not all of that study's levels are settled.", "At a charge of +2, its 3 nearest Ga (at first 1.92 to 2.30 Å away) move about 0.2 Å outwards, and its nearest Ge (at first 1.98 Å away) moves about 0.15 Å outwards. At a charge of 0, its 3 nearest Ga (at first 1.92 to 2.30 Å away) move by up to 0.1 Å outwards and 0.3 Å inwards, and its nearest Ge (at first 1.98 Å away) moves about 0.1 Å outwards.", "At a charge of +2, DD-RSH-CAM leaves a force of 0.7 eV/Å, net of any in the perfect cell, on an atom, so that state might gain up to some tenths of an eV by relaxing.", "No run was made at a negative charge, since the search stops where PBEsol shows no level of the defect's own for more electrons, so such a state isn't ruled out.", "The study in r²SCAN has these doubts, which the hybrid hasn't tested. A separate search, for the crystal's neutral vacancies, which our DFT code relaxed from a learned potential's guesses, found this defect lower, with a formation energy at the valence-band top of 1.47 eV at a charge of 0, though perhaps on another site. So a stable charge or a level may be missing or wrong here."]}, "run_times": {"this_property": ["Our DFT code, r²SCAN DFPT permittivity and Born charges with their ground state (16 atoms, 81 k-points, further k-points of its own for the field's response): 11 s on 16 vCPUs (AMD EPYC).", "Our DFT code, RPA@r²SCAN dielectric matrix at one q-point with its ground state (16 atoms, 5 k-points, 713 empty bands, 150 eV screening cutoff): 18 s on 16 vCPUs (Intel Xeon).", "Our DFT code, DD-RSH-CAM single point (16 atoms, 30 k-points): 26 s on 16 vCPUs (AMD EPYC).", "Our DFT code, DD-RSH-CAM's screened stand-in single point with band energies (16 atoms, 30 k-points, bands at 3 k-points): 50 s on 16 vCPUs (Intel Xeon).", "Our DFT code, r²SCAN single point (16 atoms, 81 k-points): 7 s on 4 vCPUs (AMD EPYC).", "Our DFT code, HSE06 single point with band energies (16 atoms, 30 k-points, bands at 3 k-points): 43 s on 16 vCPUs (AMD EPYC).", "Our DFT code, r²SCAN single point with band energies (16 atoms, 108 k-points, bands at 4 k-points): 9 s on 4 vCPUs (AMD EPYC).", "Our DFT code, r²SCAN DFPT Γ-point phonons, permittivity and Born charges with their ground state (16 atoms, 81 k-points, further k-points of its own for the field's response): 37 s on 16 vCPUs (AMD EPYC).", "pydefect, finite-size charge corrections, 16 runs: 2 to 8 s each on 4 vCPUs (AMD EPYC), summing to 57 s.", "Its runs, timed or not, include those on the perfect crystal, and the semilocal search for the defect's structures."]}}